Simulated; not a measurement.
{"formula": "ErPt3", "space_group": "Pm-3m", "property": "relaxed structure and ground state", "method": {"name": "PBEsol", "program": "VASP 6.6.1", "in_general": "The crystal is relaxed with density functional theory in VASP, a plane-wave PAW code, using PBEsol, a GGA functional, with spin. DFT starts from a learned potential's guess (PET-MAD or PET-OMat) where that lies near the starting structure, and from the starting structure too where the guess goes far. A few collinear magnetic orders are tried wherever a moment survives, and the relaxation keeps the starting symmetry unless such an order lowers it. All this is at 0 K, for perfectly ordered crystals, without zero-point energy, spin–orbit coupling, a Hubbard U or long-range dispersion forces. VASP gives the energies, forces and stresses, and our own optimiser moves the atoms and the cell, with the stress corrected for the finite cutoff.", "caveats": ["Holding 4f in the core can leave false steps in formation energy against La and Lu, which keep it in the valence. We haven't measured them in PBEsol. A frozen 4f shell overstates the lanthanides' contraction. In our r²SCAN tests against measured cells, insulators' volumes were typically 2% too large with Pr or Nd and 1 to 2% too small with Dy to Tm, against 0.5% too large with Y, La or Lu.", "Our PAW files hold the 4f electrons of Er in the core, as those of a trivalent ion, so its 4f moments and levels are left out unless a method treats that shell by name."]}, "notes": ["Er is calculated as trivalent, with its 4f electrons held in the core, so their moment and levels are left out.", "Holding 4f in the core can leave false steps in formation energy against La and Lu, which keep it in the valence. We haven't measured them in PBEsol. A frozen 4f shell overstates the lanthanides' contraction. In our r²SCAN tests against measured cells, insulators' volumes were typically 2% too large with Pr or Nd and 1 to 2% too small with Dy to Tm, against 0.5% too large with Y, La or Lu."], "structure": {"cell": {"a": 4.038}, "sites": [["Er", "1a", 0, 0, 0], ["Pt", "3c", 0, 0.5, 0.5]], "relaxed_in": "PBEsol", "starting_structure": "a measured one from the Crystallography Open Database", "before_relaxation": {"space_group": "Pm-3m", "cell": {"a": 4.052}, "sites": [["Er", "1a", 0, 0, 0], ["Pt", "3c", 0, 0.5, 0.5]]}}, "values": {"volume_Å3_per_atom": 16.46, "density_g_per_cm3": 18.98, "formation_energy_eV_per_atom": -1.069, "band_gap_eV": 0.0, "magnetic_order_without_4f_moments": "none"}, "measured": ["Measured at an unlisted temperature: a = 4.052 Å (Erdmann and Keller, Journal of Solid State Chemistry 7, 40, 1973; COD 1524324). The relaxed volume is 1.0% smaller."], "notes_on_the_results": {"notes": ["Relaxed ErPt₃: space group Pm-3m, 4 atoms in the primitive cell, 16.46 Å³ per atom, 18.98 g/cm³", "Neighbours: Er has 12 Pt at 2.86 Å [cuboctahedron]. Pt has 4 Er at 2.86 Å and 8 Pt at 2.86 Å [cuboctahedron].", "Formation energy: −1.069 eV per atom, from hcp Er (space group P6_3/mmc) and fcc Pt (space group Fm-3m).", "Magnetism: no moments. No lower state came from starting with parallel spins. Er's 4f moment is left out, since its 4f electrons are held in the core.", "Band gap (PBEsol): none, so it is a metal. The density of states at the Fermi level, averaged over about 0.1 eV, is 0.75 per eV per atom."]}, "run_times": {"this_calculation": ["The learned potential PET-OMat, first guess at the structure, which DFT may not use (4 atoms): 12 s on 4 vCPUs (Intel Xeon).", "VASP, PBEsol single point, 3 runs (4 atoms, light settings): from 11 s (5×5×5 k-mesh, spin-polarised) to 29 s (500 k-points, spin-polarised) on 16 vCPUs, summing to 51 s.", "The learned potential PET-OMat, finite-difference Hessian to precondition DFT's relaxation, 2 runs (4 atoms): 7 to 9 s each on 4 vCPUs (Intel Xeon).", "VASP, PBEsol relaxation, 2 runs (4 atoms, 3 steps): 26 s (250 k-points) and 50 s (13×13×13 k-mesh) on 16 vCPUs.", "VASP, PBEsol single point with band energies (4 atoms, 686 k-points, bands at 78 k-points): 20 s on 16 vCPUs (AMD EPYC).", "Together these used 41 vCPU-minutes."]}}